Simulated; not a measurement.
{"formula": "NaLiMoCl6", "space_group": "P-31c", "property": "band gap", "method": {"name": "HSE06, without phonons or spin–orbit coupling", "program": "dft", "known_error": "In our one test on a magnet of a 4d or 5d metal HSE06's gap was about 2 eV wider than the measured one, and in 44 magnetic insulators of 3d metals it missed by 0.7 eV on average."}, "notes": ["The least direct gap is taken within one spin.", "An atomic sphere holds only a third to three quarters of a 4d or 5d ion's spin.", "The remaining notes are on the crystal's structure and ground state.", "The gap in r²SCAN+U may be too narrow, but a U on Mo or W can also open a gap in a crystal that is really a metal.", "r²SCAN+U can choose the wrong magnetic order, or give one to a crystal that really has none."], "caution": "The crystal's structure or ground state is in some doubt; see the notes after the results.", "structure": {"cell": {"a": 6.388, "c": 12.048}, "sites": [["Na", "2b", 0, 0, 0], ["Li", "2c", "1/3", "2/3", 0.25], ["Mo", "2d", "2/3", "1/3", 0.25], ["Cl", "12i", 0.0182, 0.3661, 0.6356]], "relaxed_in": "r²SCAN+U (U = 2.7 eV on Mo)", "starting_structure": "a calculated one from the Alexandria database"}, "values": {"band_gap_eV": 1.31, "gap_type": "indirect", "valence_top_at": "M", "conduction_bottom_at": "Γ", "least_direct_gap_eV": 1.53, "least_direct_gap_at": "Γ", "sizes_of_the_largest_moments_within_atomic_spheres_μB": {"Mo": 1.41}}, "ground_state": {"method": "r²SCAN+U", "program": "dft", "energy_above_hull_meV_per_atom": 9, "band_gap_eV": 0.96, "magnetic_order": "ferromagnetic", "kind_of_order_is_decided_in_this_method": false}, "notes_on_the_results": {"notes": ["Both edges belong to the majority spin.", "The remaining notes are on the crystal's structure and ground state.", "The magnetic order is undecided, since the lowest states are too close to rank with confidence.", "The gap depends on the order: in r²SCAN+U and on the same k-points, another state, with opposed spins and no net moment, has a gap that is 0.27 eV wider."]}, "run_times": {"this_property": ["HSE06 single point with band energies (18 atoms, 32 k-points, bands at 2 k-points, spin-polarised): 1.8 min on 16 vCPUs (Intel Xeon).", "HSE06 single point with band energies (18 atoms, 32 k-points, bands at 2 k-points, spin-polarised): 55 s on 32 vCPUs (Intel Xeon).", "PBEsol+U single point, 2 runs (18 atoms, 12 k-points, spin-polarised): 9 to 23 s each on 4 vCPUs (Intel Xeon).", "PBEsol+U search for the lowest filling of the orbitals (18 atoms, 12 k-points, spin-polarised, light settings): 2.3 min on 4 vCPUs (Intel Xeon).", "Together these used 70 vCPU-minutes."]}}